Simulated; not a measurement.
{"subject": "a clean grain boundary", "material": "Re (hcp)", "boundary": "(31-41) twin boundary", "method": "Plane-wave PAW DFT in our DFT code, at 0 K, without vibrations or spin–orbit coupling. The cell is a periodic bicrystal of 76 atoms, with two equivalent boundaries about 13 Å apart. r²SCAN relaxed its atoms (to 0.01 eV/Å, from a shaken start in place of the program's test for saddles) and its third vector, with the other two held at r²SCAN's bulk lattice. The boundary's energy is the bicrystal's excess over the perfect crystal, on the same k-points in the plane. The work of separation is the energy to part one boundary into two faces in the same repeat, so it has no plastic work and no larger reconstruction. The faces are as the cut leaves them, and may keep part of the boundary. r²SCAN relaxed the faces on a coarser mesh, and their energy is on the bicrystal's. The values in PBEsol and RPBE are single points on r²SCAN's structures, scaled evenly to each method's own bulk volume. The bicrystal's mesh has 74 k-points, a Gaussian smearing of 0.15 eV is extrapolated to none, and the smooth cutoff's middle is 450 eV in r²SCAN, 450 eV in PBEsol and 450 eV in RPBE. The search for lower electronic states was on for these energies.", "search": "Potentials only proposed the structures. 2,203 trials, many with annealing, varied the grains' slide and the boundary's number of atoms, in repeats of up to 2 coincidence cells. Most ran on the learned potential NEP89, and the learned potential PET-MAD ranked the best. The first two searches, which were independent, ended on the same energy. r²SCAN relaxed 5 candidates, and this is the lowest that ended soundly, or the simplest within 0.003 J/m² plus 0.7% of it. The cut is the weakest that the potential found among 70 flat and wavy ones, with the two weakest compared in r²SCAN.", "lab_check": "This sort missed its lab check, of clean boundaries in metals. The median of three of our higher-energy boundaries stood for a polycrystal. The energies were measured hot, and ours are at 0 K. Works of separation are unchecked.", "our_tests": "These are of samples from all our crystals. Of 62 boundaries searched again, about three times as long and from other seeds, 4 fell by 3 to 5% in energy and no other by over 1%. In 30, grains 1.7 times as thick changed the energy by 1.3% on average (at most 6.5%), and the excess volume by 0.03 Å (10% of its mean). Relaxing 13 again, with no symmetry and the program's own tolerances and test for saddles, left 12 within 0.5%, while one grain of the other transformed. On six, VASP's r²SCAN was within 3% of our DFT code's in the work of separation, and in the energy within 4%, or 0.003 J/m² for a twin of 0.02.", "geometry": {"relation": "The upper grain is the lower one turned by 180° about the boundary's normal.", "disorientation_deg": 32, "lower_grain's_directions": {"x": "[-12-1-3]"}, "r²SCAN_lattice_constants_A": [2.758, 2.758, 4.462], "in_series": ["twins by 180° about the boundary's normal"]}, "boundary_energy_J_m2": {"r²SCAN": 1.55, "PBEsol": 1.784, "RPBE": 1.533}, "work_of_separation_J_m2": {"r²SCAN": 5.33, "PBEsol": 5.56, "RPBE": 4.57}, "agreement": "The methods agree on the sign of the boundary's energy, and span 16% of r²SCAN's value. The methods agree on the sign of the work of separation, and span 19% of r²SCAN's value.", "r²SCAN_plain_faces": {"about": "r²SCAN relaxed the perfect crystal's slab, 14 Å thick or more and in its smallest repeat, at the flat cut on this plane that the potential found weakest. Where the grains' planes differ, it's the mean of their two slabs. The work to those faces is the work of that cleaving less the boundary's energy.", "work_of_cleaving_the_perfect_crystal_J_m2": 6.9, "work_of_separation_to_those_faces_J_m2": 5.35}, "r²SCAN_form": {"about": "A bond joins atoms within 3.32 Å. An atom is disturbed if its nearest shells, of twelve or more atoms, lie, as a root mean square, over a tenth of the shortest bond from their places in either grain. A hole's radius is the distance from its middle to the nearest nucleus. Counts are for one boundary.", "excess_volume_A3_per_A2": 0.24, "repeat_in_coincidence_cells": 1, "repeat's_area_A2": 44.9, "the_boundary's_plane_is": "no mirror or glide plane", "disturbed_atoms_per_nm2": 44.6, "net_bonds_missing_per_nm2": 4.5, "bonds_cut_in_separation_per_nm2": 51.3, "shortest_distances_A": {"bicrystal": {"Re–Re": 2.45}, "bulk": {"Re–Re": 2.74}}, "roomiest_hole's_radius_A": {"bicrystal": 2.06, "bulk": 1.94}}, "r²SCAN_sites": {"about": "The 12 most disturbed of the boundary's unlike sites, and then the bulk's.", "columns": ["element", "height_over_the_boundary_A", "in_each_repeat", "bonds", "shortest_bond_A", "mean_bond_A", "voronoi_volume_A3", "bader_charge_e"], "rows": [["Re", 0.35, 1, 12, 2.55, 2.85, 16.0, -0.03], ["Re", -1.05, 1, 11, 2.45, 2.72, 14.0, -0.11], ["Re", -0.33, 1, 12, 2.52, 2.89, 16.5, 0.09], ["Re", 0.03, 1, 11, 2.53, 2.84, 16.5, 0.06], ["Re", 1.21, 1, 11, 2.46, 2.74, 14.3, -0.09], ["Re", 0.78, 1, 13, 2.55, 2.83, 15.4, -0.02], ["Re", -0.98, 1, 13, 2.65, 2.89, 16.6, 0.03], ["Re", -1.19, 1, 12, 2.45, 2.84, 15.7, 0.04], ["Re", 1.52, 1, 11, 2.46, 2.79, 15.6, 0.05], ["Re", 1.52, 1, 11, 2.57, 2.73, 15.0, -0.05], ["Re", -2.02, 1, 10, 2.53, 2.67, 14.5, -0.1], ["Re", 2.43, 1, 11, 2.61, 2.7, 14.3, -0.03], ["Re", "bulk", null, 12, 2.74, 2.75, 14.7, 0.0]]}, "r²SCAN_other_forms": [{"repeat_in_coincidence_cells": 2, "boundary_energy_J_m2": 1.645, "excess_volume_A3_per_A2": 0.26}, {"repeat_in_coincidence_cells": 2, "boundary_energy_J_m2": 1.65, "excess_volume_A3_per_A2": 0.27}], "r²SCAN_structure": {"about": "The relaxed bicrystal, in Cartesian Å. One boundary lies at z = 12.69, and the other at about 0.", "cell": [[5.246, 0.0, 0.0], [-0.169, 8.552, 0.0], [0.0, 0.0, 25.378]], "atoms": ["Re 4.26 2.65 0.03", "Re 3.89 5.39 0.35", "Re 4.58 8.41 0.78", "Re 1.02 6.04 1.21", "Re 1.17 1.96 1.52", "Re 2.15 8.21 1.52", "Re 2.58 4.10 2.15", "Re 3.79 1.73 2.43", "Re 4.01 6.50 2.81", "Re -0.07 4.02 2.88", "Re 0.46 0.14 3.46", "Re 1.48 6.23 3.70", "Re 1.83 2.44 4.19", "Re 2.85 8.50 4.26", "Re 3.37 4.65 4.78", "Re 4.52 2.20 4.92", "Re 4.77 6.93 5.44", "Re 0.69 4.44 5.57", "Re 1.13 0.63 6.12", "Re 2.17 6.70 6.24", "Re 2.64 2.87 6.79", "Re 3.77 0.39 6.86", "Re 4.03 5.15 7.46", "Re -0.04 2.68 7.56", "Re 0.31 7.36 8.09", "Re 1.50 4.88 8.13", "Re 1.86 1.12 8.74", "Re 2.84 7.19 8.90", "Re 4.53 0.80 9.35", "Re 3.38 3.29 9.52", "Re 4.82 5.63 10.01", "Re 0.76 3.22 10.17", "Re 2.22 5.40 10.67", "Re 0.93 7.87 10.79", "Re 2.27 1.44 11.50", "Re 4.71 1.61 11.64", "Re 3.70 7.47 11.71", "Re 3.96 4.50 12.35", "Re 0.82 5.91 12.72", "Re 1.19 3.16 13.04", "Re 0.49 0.14 13.47", "Re 4.05 2.51 13.90", "Re 3.90 6.59 14.21", "Re 2.93 0.34 14.21", "Re 2.50 4.46 14.84", "Re 1.28 6.83 15.12", "Re 1.07 2.06 15.50", "Re 5.15 4.53 15.57", "Re 4.62 8.41 16.15", "Re 3.60 2.32 16.39", "Re 3.24 6.11 16.88", "Re 2.23 0.05 16.94", "Re 1.71 3.90 17.47", "Re 0.56 6.36 17.61", "Re 0.31 1.62 18.13", "Re 4.39 4.11 18.26", "Re 3.94 7.92 18.81", "Re 2.90 1.85 18.93", "Re 2.44 5.68 19.48", "Re 1.31 8.16 19.55", "Re 1.04 3.40 20.15", "Re 5.11 5.87 20.25", "Re 4.77 1.20 20.78", "Re 3.58 3.67 20.82", "Re 3.22 7.43 21.43", "Re 2.24 1.36 21.59", "Re 0.55 7.76 22.03", "Re 1.70 5.26 22.21", "Re 0.25 2.93 22.70", "Re 4.32 5.33 22.86", "Re 2.86 3.16 23.36", "Re 4.14 0.68 23.48", "Re 2.80 7.11 24.19", "Re 0.37 6.94 24.33", "Re 1.37 1.08 24.40", "Re 1.11 4.05 25.04"]}, "run_times": ["search for the boundary's low forms, on the learned potential NEP89 (in LAMMPS) and the learned potential PET-MAD, 2 runs: 299 to 793 s each on 16 vCPUs (Intel Xeon).", "r²SCAN relaxation of the bulk, in our DFT code (2 atoms): 26 s on 16 vCPUs (AMD EPYC).", "r²SCAN relaxation of one form of the boundary, with single points of it and of the perfect crystal, in our DFT code, 5 runs (76 to 150 atoms): 19 to 37 s each on one H100.", "r²SCAN single points of the bicrystal and the perfect crystal, in our DFT code (76 atoms): 729 s on 16 vCPUs (AMD EPYC).", "search for the weakest cut, on the learned potential PET-MAD (76 atoms): 146 s on 16 vCPUs (Intel Xeon).", "r²SCAN relaxation and single point of the cleaved cell, in our DFT code, 2 runs (76 atoms): 2,092 to 3,882 s each on 16 vCPUs (Intel Xeon).", "PBEsol relaxation of the bulk, in our DFT code (2 atoms): 17 s on 16 vCPUs (AMD EPYC).", "PBEsol single points of the bicrystal and the perfect crystal, in our DFT code (76 atoms): 29 s on one H100.", "PBEsol single point of the cleaved cell, in our DFT code (76 atoms): 25 s on one H100.", "RPBE relaxation of the bulk, in our DFT code (2 atoms): 18 s on 16 vCPUs (AMD EPYC).", "RPBE single points of the bicrystal and the perfect crystal, in our DFT code (76 atoms): 23 s on one H100.", "RPBE single point of the cleaved cell, in our DFT code (76 atoms): 28 s on one H100.", "r²SCAN single points of the bicrystal and the perfect crystal, in our DFT code, 2 runs (148 to 150 atoms): 88 to 112 s each on one H100.", "search for the perfect crystal's weakest flat cut, on the learned potential PET-MAD (44 atoms): 49 s on 8 vCPUs (AMD EPYC).", "r²SCAN relaxation and single point of the cleaved cell, in our DFT code (44 atoms): 22 s on one H100."]}